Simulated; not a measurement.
{"formula": "Ca2PtGe2", "space_group": "C2/m", "property": "electric field gradients and quadrupole couplings", "method": {"name": "r²SCAN", "program": "dft", "known_error": "These runs use's own PAW data, which differ from the ground state's."}, "notes": ["The gradients are for atoms at rest. Vzz is the tensor's principal value of largest size. A coupling is the size of eQVzz/h, for the isotope's tabulated quadrupole moment Q (Stone, IAEA, INDC(NDS)-0833, 2021). A site's number counts its element's sites in the structure's order.", "Spin–orbit coupling is left out, which can move the gradients at and beside Pt. In our tests it moved some heavy elements' by next to nothing, and Bi's in Bi₂Se₃ by over half.", "We haven't compared a gradient at Pt with measurement, so the known error doesn't cover it."], "caution": "Some of these results are doubtful; see the notes after them.", "values": {"sites": {"Ca1": {"Vzz_1e21_V_per_m2": -0.96, "asymmetry": 0.41, "isotope": "43Ca", "quadrupole_coupling_size_MHz": 0.946, "highest_NQR_line_MHz": 0.199}, "Ca2": {"Vzz_1e21_V_per_m2": -0.93, "asymmetry": 0.04, "isotope": "43Ca", "quadrupole_coupling_size_MHz": 0.92, "highest_NQR_line_MHz": 0.197}, "Pt": {"Vzz_1e21_V_per_m2": 20.8, "asymmetry": 0.27, "Vzz_axis": "towards a neighbouring Ge"}, "Ge1": {"Vzz_1e21_V_per_m2": 9.6, "asymmetry": 0.94, "isotope": "73Ge", "quadrupole_coupling_size_MHz": 45.5, "highest_NQR_line_MHz": 7.0}, "Ge2": {"Vzz_1e21_V_per_m2": 6.55, "asymmetry": 0.27, "isotope": "73Ge", "quadrupole_coupling_size_MHz": 31.0, "highest_NQR_line_MHz": 5.14}}}, "structure": {"cell": {"a": 10.68, "b": 4.372, "c": 10.532, "beta": 118.15}, "sites": [["Ca", "4i", 0.0075, 0, 0.3272], ["Ca", "4i", 0.189, 0, 0.1112], ["Pt", "4i", 0.2725, 0, 0.6549], ["Ge", "4i", 0.3525, 0, 0.4447], ["Ge", "4i", 0.4848, 0, 0.1138]], "relaxed_in": "r²SCAN", "starting_structure": "a calculated one from the Open Quantum Materials Database"}, "ground_state": {"method": "r²SCAN", "program": "dft", "energy_above_hull_meV_per_atom": 1, "magnetic_order": "none"}, "notes_on_the_results": {"notes": ["By Löwdin's projections in the DFT code, Pt's d orbitals hold 9.01 electrons, and dxy + dx²−y² − (dxz + dyz)/2 − dz² is −0.05, with z along the axis of Vzz. These counts move charge from anions to cations, so they compare only between sites with like neighbours, and to about 0.03 electron. A positive imbalance makes Vzz more positive, but uneven p orbitals, which aren't counted, often outweigh it.", "The gradient at Pt is what is left of large parts that cancel.", "At Ca1, Ca2, Ge1 and Ge2, a coarser mesh of k-points may change the gradient by up to a quarter, or by 0.04 × 10²¹ V/m² where it is small.", "Where the asymmetry is near 1, Vzz's sign and axis say little."]}, "run_times": {"this_property": ["r²SCAN single point with electric field gradients (10 atoms, 2,304 k-points): 1.7 min on 16 vCPUs (Intel Xeon).", "r²SCAN single point with electric field gradients on a coarser k-mesh as a check (10 atoms, 960 k-points): 1.8 min on 4 vCPUs (Intel Xeon).", "r²SCAN single point (10 atoms, 480 k-points): 19 s on 16 vCPUs (AMD EPYC).", "Together these used 39 vCPU-minutes."]}}